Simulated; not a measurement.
{"formula": "MgAg3Ga6", "space_group": "Cmc2_1", "property": "relaxed structure and formation energy", "method": {"name": "r²SCAN", "program": "dft", "known_error": "On alloys and other crystals with few anions or none in our tests, it missed measured formation enthalpies by 0.05 eV per atom and volumes by 1.5% on average. Its competing phases and elements may have used any of our builds. Put on one zero, their energies agreed within 0.13 meV per atom in nine of ten, but about one magnetic run in fifty ended in another state."}, "notes": ["A learned potential took the relaxation's first steps, and DFT finished it. No distortion of lower symmetry was looked for, except any that an order of spins or orbitals brings, so the crystal may be unstable against one.", "The hull is built from a list of measured and predicted phases of these elements, in the same method. Most of those were relaxed by a learned potential and then loosely by DFT, which in a few left the potential's cell as it was.", "In our tests the cohesive energies of 22 transition metals missed by 0.4 eV per atom on average, and a compound carries its elements' errors in proportion.", "The states at the Fermi level are averaged over about 0.1 eV.", "A label such as Ag1 counts that element's sites, in the structure's order.", "The formation energy is relative to hcp Mg, fcc Ag and α-Ga.", "Our list of phases has no other structure of this formula, so none was compared."], "values": {"formation_energy_eV_per_atom": 0.046, "energy_above_hull_meV_per_atom": 100, "cohesive_energy_eV_per_atom": 2.69, "band_gap_eV": 0.0, "states_at_fermi_level_per_eV_per_atom": 0.31, "unenhanced_sommerfeld_coefficient_mJ_per_K2_per_mol_of_atoms": 0.74, "density_g_per_cm3": 7.02, "volume_Å3_per_atom": 18.13, "magnetic_order": "none", "dimensions_of_bonding": 3, "is_polar": true, "nearest_neighbours_Å": {"Ga–Ga": 2.58, "Ag–Ga": 2.66, "Mg–Ga": 2.83}, "neighbours": {"Mg": "9 Ga at 2.83 to 3.11 Å and 3 Ag at 2.85 Å", "Ag1": "7 Ga at 2.69 to 3.13 Å, 2 Ag at 2.77 Å and 1 Mg at 2.85 Å", "Ag2": "7 Ga at 2.66 to 2.90 Å, 2 Ag at 2.77 and 2.86 Å and 1 Mg at 2.85 Å", "Ga1": "4 Ag (2 at 2.78 and 2 at 2.83 Å), 2 Mg at 2.83 and 3.01 Å and 5 Ga (1 at 2.93, 2 at 3.08 and 2 at 3.12 Å)", "Ga2": "3 Ag (2 at 2.80 and 1 at 2.83 Å), 7 Ga at 2.82 to 3.12 Å and 1 Mg at 2.94 Å", "Ga3": "5 Ga at 2.58 to 3.32 Å, 4 Ag at 2.66 to 3.13 Å and 1 Mg at 3.11 Å", "Ga4": "6 Ga at 2.58 to 3.37 Å, 3 Ag (1 at 2.75, 1 at 2.77 and 1 at 2.79 Å) and 2 Mg at 2.96 and 3.09 Å"}, "lowest_mixture_of_other_formulas": [{"formula": "Ag3Ga", "space_group": "R3", "share_of_atoms": 0.4, "formation_energy_eV_per_atom": -0.014, "structure_is_by_analogy": true}, {"formula": "Mg2Ga5", "space_group": "I4/mmm", "share_of_atoms": 0.35, "formation_energy_eV_per_atom": -0.137, "structure_is_from": "the Materials Project"}, {"formula": "Ga", "share_of_atoms": 0.25}], "energy_above_that_mixture_meV_per_atom": 100}, "structure": {"cell": {"a": 8.3, "b": 13.015, "c": 6.713}, "sites": [["Mg", "4a", 0, 0.1757, 0], ["Ag", "4a", 0, 0.3912, 0.0734], ["Ag", "8b", 0.1725, 0.122, 0.6486], ["Ga", "4a", 0, 0.0372, 0.325], ["Ga", "4a", 0, 0.2586, 0.4067], ["Ga", "8b", 0.1757, 0.4431, 0.4733], ["Ga", "8b", 0.2027, 0.3233, 0.7776]], "relaxed_in": "r²SCAN", "before_relaxation": {"source": "a calculated one from the Alexandria database", "space_group": "Cmc2_1", "cell": {"a": 8.376, "b": 13.328, "c": 6.747}, "sites": [["Mg", "4a", 0, 0.1769, 0], ["Ag", "4a", 0, 0.389, 0.0722], ["Ag", "8b", 0.1715, 0.1236, 0.6467], ["Ga", "4a", 0, 0.0373, 0.3197], ["Ga", "4a", 0, 0.2648, 0.4098], ["Ga", "8b", 0.178, 0.449, 0.4704], ["Ga", "8b", 0.2027, 0.3228, 0.7708]]}}, "notes_on_the_results": {"notes": ["No lower state came from starting with parallel spins."]}, "run_times": {"relaxation_and_ground_state": ["The learned potential PET-MAD, first guess at the structure, which DFT may not use (20 atoms): 15 s on 4 vCPUs (AMD EPYC).", "r²SCAN single point, 2 runs (20 atoms): 46 s (90 k-points, light settings) and 56 s (36 k-points, spin-polarised) on 4 vCPUs (Intel Xeon).", "r²SCAN single point, 3 runs (20 atoms): from 35 s (90 k-points, spin-polarised, light settings) to 49 s (240 k-points) on 16 vCPUs (Intel Xeon), summing to 2.0 min.", "r²SCAN relaxation (20 atoms, 120 k-points, 6 steps): 53 s on 16 vCPUs (Intel Xeon).", "r²SCAN single point with band energies (20 atoms, 120 k-points, bands at 108 k-points): 71 s on 16 vCPUs (Intel Xeon).", "Together these used 73 vCPU-minutes."]}}